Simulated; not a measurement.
{"series": "A free film of a compound in the phase polar orthorhombic (Pca2₁) with (011) faces, 8 layers of cations thick, with its lattice free, bare", "what_changes": "the compound", "about": "These values are gathered from the members' own records, and the series may have further members that aren't given here. A pair of members is compared in the methods that have both. The methods disagree on it if two put it in opposite orders, each by more than any stated margin, and it's otherwise too close to tell if one is within that margin. Signs are counted likewise. A percentage is null where the mean size is within the margin. Agreement between methods doesn't show that they're right.", "quantities": [{"quantity": "the film's energy over the compound's usual crystal, in meV per cation", "methods_and_checks": ["Single points, in VASP unless another code is named, on r²SCAN+rVV10 structures that the learned potential PET-MAD searched, at 0 K with static nuclei. One-shot HSE06 is HSE06's energy and levels on r²SCAN+rVV10's orbitals, without self-consistency. r²SCAN+rVV10's bare surface energies, as means over Wulff shapes, against 17 measured on oxides, nearly all by calorimetry on powders: 28% off on average (our mark is 25%), and 7 are too large in size; the changes between them are 79% off (mark 50%), and 37 of 49 go the right way. This missed our marks. The measurements disagree too: monoclinic ZrO2 has 3.45 J/m² by its heat of solution (Radha et al., 2009), and 1.93 by that of adsorbing water (Drazin and Castro, 2015). r²SCAN+rVV10's shifts of the outer atoms, against 18 from diffraction on TiO2, Al2O3, MgO and ZnO: 64% off on average (our mark is 40%), and 12 are too large in size; 16 of 18 have the right sign. This missed our marks. A search with twice the effort, from another seed, found a lower form, by over 0.02 J/m², in 0 of 40 bare films that keep their phase. The largest gain was 0.00 J/m², or 0% of their mean surface energy. The records give the forms so found, but a film with no such start may have missed as much."], "members": [{"member": "HfO2", "note": "It has left its phase, as it was cut.", "r²SCAN+rVV10": 456.8, "r²SCAN": 393.4, "PBEsol": 350.5, "LDA": 401.0, "one-shot HSE06": 353.0, "HSE06": 351.1}, {"member": "ZrO2", "note": "It has left its phase, as it was cut.", "r²SCAN+rVV10": 409.5, "r²SCAN": 349.6, "PBEsol": 310.4, "LDA": 362.6, "one-shot HSE06": 316.4, "HSE06": 314.9}, {"member": "Hf0.5Zr0.5O2", "note": "It has left its phase, as it was cut.", "r²SCAN+rVV10": 432.6, "r²SCAN": 370.9, "PBEsol": 330.0, "LDA": 381.6, "one-shot HSE06": 334.2, "HSE06": 332.5}], "agreement": {"margin": 3.0, "all methods": {"on_each_member's_sign": {"agree": 3, "disagree": 0}, "on_each_pair's_order": {"agree": 3, "disagree": 0}}, "r²SCAN against r²SCAN+rVV10": {"on_each_member's_sign": {"agree": 3, "disagree": 0}, "on_each_pair's_order": {"agree": 3, "disagree": 0}, "mean_difference": -61.7, "mean_absolute_difference_as_percent_of_the_mean_size": 14.2, "mean_absolute_difference_in_changes_between_members_as_percent_of_their_mean_size": 7.4}, "PBEsol against r²SCAN+rVV10": {"on_each_member's_sign": {"agree": 3, "disagree": 0}, "on_each_pair's_order": {"agree": 3, "disagree": 0}, "mean_difference": -103.0, "mean_absolute_difference_as_percent_of_the_mean_size": 23.7, "mean_absolute_difference_in_changes_between_members_as_percent_of_their_mean_size": 15.2}, "LDA against r²SCAN+rVV10": {"on_each_member's_sign": {"agree": 3, "disagree": 0}, "on_each_pair's_order": {"agree": 3, "disagree": 0}, "mean_difference": -51.2, "mean_absolute_difference_as_percent_of_the_mean_size": 11.8, "mean_absolute_difference_in_changes_between_members_as_percent_of_their_mean_size": 18.8}, "one-shot HSE06 against r²SCAN+rVV10": {"on_each_member's_sign": {"agree": 3, "disagree": 0}, "on_each_pair's_order": {"agree": 3, "disagree": 0}, "mean_difference": -98.4, "mean_absolute_difference_as_percent_of_the_mean_size": 22.7, "mean_absolute_difference_in_changes_between_members_as_percent_of_their_mean_size": 22.6}, "HSE06 against r²SCAN+rVV10": {"on_each_member's_sign": {"agree": 3, "disagree": 0}, "on_each_pair's_order": {"agree": 3, "disagree": 0}, "mean_difference": -100.0, "mean_absolute_difference_as_percent_of_the_mean_size": 23.1, "mean_absolute_difference_in_changes_between_members_as_percent_of_their_mean_size": 23.5}}}, {"quantity": "the film's gap, in eV", "methods_and_checks": ["Single points, in VASP unless another code is named, on r²SCAN+rVV10 structures that the learned potential PET-MAD searched, at 0 K with static nuclei. One-shot HSE06 is HSE06's energy and levels on r²SCAN+rVV10's orbitals, without self-consistency. The crystals' ionisation energies in HSE06, one-shot or self-consistent, against 9 from photoemission on oxides and GaN: 7% off on average (our mark is 10%), and 3 are too large in size; the changes between them are 71% off (mark 50%), and 24 of 27 go the right way. This missed our marks. A search with twice the effort, from another seed, found a lower form, by over 0.02 J/m², in 0 of 40 bare films that keep their phase. The largest gain was 0.00 J/m², or 0% of their mean surface energy. The records give the forms so found, but a film with no such start may have missed as much. One-shot gaps are wider than self-consistent ones by 10% in TiO2, 32% in CeO2, and within 5% of them in our other compounds that had both."], "members": [{"member": "HfO2", "note": "It has left its phase, as it was cut.", "r²SCAN+rVV10": 4.7, "one-shot HSE06": 5.9, "HSE06": 5.81}, {"member": "ZrO2", "note": "It has left its phase, as it was cut.", "r²SCAN+rVV10": 4.4, "one-shot HSE06": 5.59, "HSE06": 5.5}, {"member": "Hf0.5Zr0.5O2", "note": "It has left its phase, as it was cut.", "r²SCAN+rVV10": 4.44, "one-shot HSE06": 5.63, "HSE06": 5.54}], "agreement": {"margin": 0.05, "all methods": {"on_each_member's_sign": {"agree": 3, "disagree": 0}, "on_each_pair's_order": {"agree": 2, "disagree": 0, "too_close_to_tell": 1}}, "one-shot HSE06 against r²SCAN+rVV10": {"on_each_member's_sign": {"agree": 3, "disagree": 0}, "on_each_pair's_order": {"agree": 2, "disagree": 0, "too_close_to_tell": 1}, "mean_difference": 1.19, "mean_absolute_difference_as_percent_of_the_mean_size": 26.4, "mean_absolute_difference_in_changes_between_members_as_percent_of_their_mean_size": 3.3}, "HSE06 against r²SCAN+rVV10": {"on_each_member's_sign": {"agree": 3, "disagree": 0}, "on_each_pair's_order": {"agree": 2, "disagree": 0, "too_close_to_tell": 1}, "mean_difference": 1.1, "mean_absolute_difference_as_percent_of_the_mean_size": 24.4, "mean_absolute_difference_in_changes_between_members_as_percent_of_their_mean_size": 3.3}}}, {"quantity": "the mean strain of the free lattice, in per cent", "methods_and_checks": ["Single points, in VASP unless another code is named, on r²SCAN+rVV10 structures that the learned potential PET-MAD searched, at 0 K with static nuclei. One-shot HSE06 is HSE06's energy and levels on r²SCAN+rVV10's orbitals, without self-consistency. It hasn't been checked against measurements. A search with twice the effort, from another seed, found a lower form, by over 0.02 J/m², in 0 of 40 bare films that keep their phase. The largest gain was 0.00 J/m², or 0% of their mean surface energy. The records give the forms so found, but a film with no such start may have missed as much."], "members": [{"member": "HfO2", "note": "It has left its phase, as it was cut.", "r²SCAN+rVV10": -1.33}, {"member": "ZrO2", "note": "It has left its phase, as it was cut.", "r²SCAN+rVV10": -1.24}, {"member": "Hf0.5Zr0.5O2", "note": "It has left its phase, as it was cut.", "r²SCAN+rVV10": -1.29}]}, {"quantity": "the vacuum's level beside the polarisation's negative face, over that beside its positive one, in eV", "methods_and_checks": ["Single points, in VASP unless another code is named, on r²SCAN+rVV10 structures that the learned potential PET-MAD searched, at 0 K with static nuclei. One-shot HSE06 is HSE06's energy and levels on r²SCAN+rVV10's orbitals, without self-consistency. It hasn't been checked against measurements. A search with twice the effort, from another seed, found a lower form, by over 0.02 J/m², in 0 of 40 bare films that keep their phase. The largest gain was 0.00 J/m², or 0% of their mean surface energy. The records give the forms so found, but a film with no such start may have missed as much."], "members": [{"member": "HfO2", "note": "It has left its phase, as it was cut.", "r²SCAN+rVV10": 0.0, "r²SCAN": 0.0, "PBEsol": 0.0, "LDA": 0.0}, {"member": "ZrO2", "note": "It has left its phase, as it was cut.", "r²SCAN+rVV10": 0.0, "r²SCAN": 0.0, "PBEsol": 0.0, "LDA": 0.0}, {"member": "Hf0.5Zr0.5O2", "note": "It has left its phase, as it was cut.", "r²SCAN+rVV10": 0.0, "r²SCAN": 0.0, "PBEsol": 0.0, "LDA": 0.0}], "agreement": {"margin": 0.05, "all methods": {"on_each_member's_sign": {"agree": 0, "disagree": 0, "too_close_to_tell": 3}, "on_each_pair's_order": {"agree": 0, "disagree": 0, "too_close_to_tell": 3}}, "r²SCAN against r²SCAN+rVV10": {"on_each_member's_sign": {"agree": 0, "disagree": 0, "too_close_to_tell": 3}, "on_each_pair's_order": {"agree": 0, "disagree": 0, "too_close_to_tell": 3}, "mean_difference": 0.0, "mean_absolute_difference_as_percent_of_the_mean_size": null, "mean_absolute_difference_in_changes_between_members_as_percent_of_their_mean_size": null}, "PBEsol against r²SCAN+rVV10": {"on_each_member's_sign": {"agree": 0, "disagree": 0, "too_close_to_tell": 3}, "on_each_pair's_order": {"agree": 0, "disagree": 0, "too_close_to_tell": 3}, "mean_difference": 0.0, "mean_absolute_difference_as_percent_of_the_mean_size": null, "mean_absolute_difference_in_changes_between_members_as_percent_of_their_mean_size": null}, "LDA against r²SCAN+rVV10": {"on_each_member's_sign": {"agree": 0, "disagree": 0, "too_close_to_tell": 3}, "on_each_pair's_order": {"agree": 0, "disagree": 0, "too_close_to_tell": 3}, "mean_difference": 0.0, "mean_absolute_difference_as_percent_of_the_mean_size": null, "mean_absolute_difference_in_changes_between_members_as_percent_of_their_mean_size": null}}}]}